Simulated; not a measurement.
{"formula": "Pd0.492Pt0.508", "space_group": "Fm-3m", "property": "random alloy", "of": {"alloy": "Pd1-xPtx", "x": 0.508}, "method": {"name": "r²SCAN on a special quasirandom cell of 63 atoms, at 0 K and without the entropy of mixing", "program": "The DFT code, and icet 4.0 for the arrangement", "known_error": "In our tests on eight alloys of two metals, the mixing energy missed the measured or fitted one by 17 meV per atom on average, and by 48 in Cu–Au."}, "notes": ["The cell's spins were started in the ferromagnetic order that was found for Pd. No other start was tried, so a lower state may exist, and a real alloy's spins may be disordered. The mixing energy is taken from each end member's own lowest state, which for Pt has no moments.", "In our tests on metals, r²SCAN made strong magnets' moments 14% too large on average, and gave moments to many that have no magnetic order, which can also shift a mixing energy.", "Spin–orbit coupling is left out, though it is strong on Pt, and can change or remove the moments, and with them the order and any gap.", "The distances are means over each shared site's 12 nearest atoms.", "The formation energy is relative to fcc Pt and fcc Pd (ferromagnetic in r²SCAN, unlike the real metal; the moments lower it by about 10 meV per atom).", "Our list of phases has no other structure of this formula, so none was compared."], "values": {"mixing_energy_meV_per_atom": -27.9, "interaction_parameter_eV_per_shared_site": -0.111, "formation_energy_eV_per_atom": -0.028, "net_spin_moment_μB_per_atom": 0.33, "mean_sizes_of_spin_moments_in_atomic_spheres_μB": {"Pt": 0.36, "Pd": 0.32}, "density_g_per_cm3": 16.65, "volume_Å3_per_atom": 15.1, "volume_above_vegards_law_percent": -0.2, "mean_nearest_neighbour_distances_Å": {"Pd–Pd": 2.77, "Pd–Pt": 2.78, "Pt–Pt": 2.77}}, "structure": {"cell": {"a": 3.924}, "sites": [[{"Pd": 0.492, "Pt": 0.508}, "4a", 0, 0, 0]], "relaxed_in": "r²SCAN", "starting_structure": "one between the relaxed Pd and Pt, both begun in the structure of Pd, which is a measured one from the Crystallography Open Database"}, "ground_state": {"method": "r²SCAN", "program": "dft", "energy_above_hull_meV_per_atom": 13}, "notes_on_the_results": {"notes": ["Among measured and predicted phases the hull is of PdPt (R-3m) and Pd3Pt5 (R-3m), and lies 41 meV per atom below the end members in this structure, from which the mixing energy is taken.", "The mixing energy takes the end members on the cell's own k-points, and would be −28.0 meV per atom with them on their usual meshes. In our tests on small cells of metals, the k-points left errors of up to 4 meV per atom in the mixing energy.", "The structure is the supercell's average, in Pd's symmetry, and the atoms lie up to 0.03 Å from its sites. A learned potential took the relaxation's first steps, and DFT finished it."]}, "run_times": {"this_property": ["r²SCAN single point, 17 runs: from 1 s (1 atom, 15×15×15 k-mesh, light settings) to 85 s (1 atom, 7,560 k-points, spin-polarised) on 4 vCPUs, summing to 3.4 min.", "r²SCAN single point (63 atoms, 120 k-points, spin-polarised): 97 min on 32 vCPUs (AMD EPYC).", "r²SCAN relaxation, 5 runs (1 atom): from 4 s (18×18×18 k-mesh, 5 steps) to 19 s (24×24×24 k-mesh, spin-polarised, 4 steps) on 4 vCPUs, summing to 48 s.", "r²SCAN relaxation (63 atoms, 48 k-points, spin-polarised, 5 steps): 3.3 h on 16 vCPUs (Intel Xeon).", "r²SCAN single point with band energies, 2 runs (1 atom): 2 s (14×14×14 k-mesh, bands at 376 k-points) and 10 s (24×24×24 k-mesh, bands at 413 k-points, spin-polarised) on 4 vCPUs (Intel Xeon).", "The learned potential PET-MAD, first guess at the structure, which DFT may not use (1 atom): 12 s on 4 vCPUs (Intel Xeon).", "The learned potential PET-OMat, relaxations of the shaken end members, with the choice of their supercell (63 atoms): 39 s on 4 vCPUs (Intel Xeon).", "icet and the learned potential PET-OMat, search for a special quasirandom structure, and its relaxation to start DFT from (63 atoms): 26 s on 4 vCPUs (Intel Xeon).", "Together these used 105 vCPU-hours.", "Its runs, timed or not, include those on its pure end members."]}}